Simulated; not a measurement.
{"formula": "CdPt3O6", "space_group": "Cmmm", "property": "Bader charges", "method": {"name": "r²SCAN, with Bader's analysis of the density", "program": "our DFT code", "known_error": "In our tests on over 100 crystals, our DFT code's and VASP's mean charges of an element differed by 0.01 e in the median, and by about 0.3 e at most, in perchlorates, where our DFT code's match a calculation with all the electrons."}, "notes": ["Sites are numbered by element in the order of the structure's list, and are given only where an element's atoms differ by 0.05 e or more.", "A Bader charge is not an oxidation state: in a salt it's usually smaller, and in an alloy it also counts how the atoms share the space.", "Our own script averages the atoms' charges, and gives any maximum of the density on a bond between two like atoms of a non-metal or metalloid to those atoms.", "The values leave out spin–orbit coupling.", "The remaining notes are on the crystal's structure and ground state.", "The gap of an oxide of Zn, Cd, In or tetravalent Sn in r²SCAN is often half the real one."], "values": {"mean_charges_e": {"Cd": 1.34, "Pt": 1.4, "O": -0.93}, "charges_of_unlike_sites_e": {"Pt1": 1.01, "Pt2": 1.6, "O1": -0.98, "O2": -0.9}, "mean_basin_volumes_Å3": {"Cd": 13.6, "Pt": 14.4, "O": 10.1}}, "structure": {"cell": {"a": 7.224, "b": 10.195, "c": 3.188}, "sites": [["Cd", "2a", 0, 0, 0], ["Pt", "2b", 0.5, 0, 0], ["Pt", "4f", 0.25, 0.25, 0.5], ["O", "4j", 0, 0.1624, 0.5], ["O", "8p", 0.2061, 0.3705, 0]], "relaxed_in": "r²SCAN", "starting_structure": "a calculated one from the Materials Project"}, "ground_state": {"method": "r²SCAN", "program": "our DFT code", "energy_above_hull_meV_per_atom": 0, "magnetic_order": "none"}, "run_times": {"this_property": ["Our DFT code, r²SCAN single point with Bader charges (10 atoms, 300 k-points): 14 s on 4 vCPUs (AMD EPYC)."]}}